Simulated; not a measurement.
{"formula": "HfTiMnIr", "space_group": "F-43m", "property": "optical response and colour of a metal", "method": {"name": "r²SCAN", "program": "dft", "known_error": "In our tests on 21 metals, its reflectance near 633 nm missed the measured one by 4 percentage points in the median, but by 19 to 28 in copper, TiN and AuAl₂, and in an earlier test by 38 in VN."}, "notes": ["The spectrum is that of independent particles, without local fields or spin–orbit coupling. The free electrons' damping isn't calculated, but taken as 0.1 eV. The transitions between bands are smeared by 0.1 eV, and their lifetimes, which would smooth peaks and dips, are left out.", "A reflectance is a flat surface's at normal incidence, and the colour is that of its mirror reflection in daylight. They and ε are means over polarisations. The film is free-standing and has that mean ε, and the sunlight is AM1.5G. The sphere is far smaller than the wavelength, and a value for a range is a mean over photon energy.", "The lowest plasmon is taken as the first energy at which ε₁ rises through zero with an ε₂ under 2, or under 5 if that zero is sharp. The strongest peak of energy loss can lie far higher. Over 8 eV ε₁ often grazes zero, so the plasmon can be many eV wide, and another zero could have counted. Its energy hasn't been tested against measurement."], "values": {"unscreened_plasma_energy_of_free_electrons_eV": 2.64, "lowest_plasmon_eV": 14.74, "interband_onset_eV": null, "reflectance_percent": {"450 nm": 63, "550 nm": 58, "633 nm": 57, "650 nm": 57}, "permittivity_at_633_nm": {"ε1": 15, "ε2": 32}, "interband_ε2": {"0.5 eV": 31, "0.75 eV": 18, "1 eV": 19, "1.25 eV": 23, "1.5 eV": 26, "2 eV": 31, "3 eV": 25, "5 eV": 15}, "colour_CIELAB": {"L*": 81, "a*": 0, "b*": -4, "C*": 4}, "sunlight_absorbed_by_an_opaque_piece_percent": 43, "daylight_through_a_10_nm_film_percent": 12, "absorption_of_a_small_sphere_in_water_um2_per_um3": {"400 to 700 nm": 7.3, "700 to 1350 nm": 2.5}, "mean_interband_ε2_from_800_to_2500_nm": 22}, "structure": {"cell": {"a": 6.248}, "sites": [["Hf", "4a", 0, 0, 0], ["Ti", "4b", 0.5, 0.5, 0.5], ["Mn", "4c", 0.25, 0.25, 0.25], ["Ir", "4d", 0.75, 0.75, 0.75]], "relaxed_in": "r²SCAN", "starting_structure": "a calculated one from the Alexandria database"}, "ground_state": {"method": "r²SCAN", "program": "dft", "energy_above_hull_meV_per_atom": 60, "magnetic_order": "none"}, "notes_on_the_results": {"notes": ["The mean ε₁ first rises through zero at 0.62 eV, but with an ε₂ of 22 that is too damped to count as a plasmon. The lowest zero that is sharp, or has little loss, is the plasmon at 14.74 eV.", "Up to 8 eV, the mean ε₂ of the transitions between bands has local peaks of 38 at 2.5 eV and 18 at 5.6 eV. It is already over 1 at 0.3 eV, the lowest energy that is looked at, so no onset is given. A clear window, in which it stays under 1 just above the plasmon, is looked for only where the plasmon lies under 5 eV.", "Between 0.5 and 5 eV, a small sphere of it in water absorbs with its most prominent peak at 4.12 eV, where its cross-section for each volume is 52 μm² per μm³ and ε is −1.2 + 7.9i. The sphere's plasmon needs ε₁ near −3.5 and a small ε₂."]}, "run_times": {"this_property": ["r²SCAN single point with independent-particle optics (4 atoms, 1,024 k-points, 76 bands, k·p interpolation between the k-points): 32 s on 4 vCPUs (AMD EPYC)."]}}